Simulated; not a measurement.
{"formula": "HgCdS2", "space_group": "I-42d", "property": "large polarons", "method": {"name": "r²SCAN+rVV10, by Fröhlich's model and Feynman's solution of it, from the band masses, the Born charges and the vibrations at Γ, with the response to a field in r²SCAN", "program": "dft", "known_error": "In our tests on six simple semiconductors and halides, the electrons' coupling lay within 20% of the value that follows from measurements in five (listed by Devreese, arXiv:cond-mat/0004497) and was half of it in CuCl (whose measured phonon we took from memory), and holes, edges of d or f bands and compounds of Pb, Bi or Po weren't tested."}, "notes": ["Spin–orbit coupling is left out. Where an edge is made of the levels of Hg, other than s levels, it can change that carrier's mass severalfold, and the other values change with the mass.", "Masses are in electron masses, at the polar phonons' energy from each band edge, and α is the Fröhlich coupling. The model leaves out short-range forces, which can trap a carrier whatever its α.", "The remaining notes are on the crystal's structure and ground state.", "Without spin–orbit coupling, a narrow gap in r²SCAN+rVV10 of a compound of Sb, Te, Hg or Tl can be too wide as well as too narrow."], "caution": "Some of these results are doubtful; see the notes after them.", "structure": {"cell": {"a": 5.866, "c": 11.767}, "sites": [["Hg", "4a", 0, 0, 0], ["Cd", "4b", 0, 0, 0.5], ["S", "8d", 0.2535, 0.25, 0.125]], "relaxed_in": "r²SCAN+rVV10", "starting_structure": "a calculated one from the Alexandria database"}, "values": {"electron_frohlich_coupling": 0.45, "electron_polaron_binding_meV": 12, "electron_polaron_mass_m_e": 0.084, "hole_frohlich_coupling": 1.3, "hole_polaron_binding_meV": 34, "hole_polaron_mass_m_e": 1.1, "mean_longitudinal_polar_phonon_meV": 26}, "ground_state": {"method": "r²SCAN+rVV10", "program": "dft", "energy_above_hull_meV_per_atom": 26, "magnetic_order": "none"}, "notes_on_the_results": {"notes": ["ε∞ is 7.30 and ε₀ is 14.3, and 1/ε∞ − 1/ε₀, as a mean over directions, is 0.0668. The longitudinal polar modes that screen most lie between 7 and 35 meV. One mean stands for them only roughly.", "Electrons, at Γ: the conductivity mass is 0.078, and α uses ⟨√m⟩² = 0.078. Summed over the polar modes, α is 0.45, and with a mean phonon of 26 meV the length √(ħ/2mω) is 43.4 Å. The polaron is bound by 11.7 meV, and its mass is 0.084.", "Holes, at Γ: the conductivity mass is 0.83, and α uses ⟨√m⟩² = 0.65, over 3 bands. Summed over the polar modes, α is 1.30, and with a mean phonon of 26 meV the length √(ħ/2mω) is 15.0 Å. The polaron is bound by 34.1 meV, and its mass is 1.1. By direction and band, the masses run from about 0.075 to 2.3 or more, so one mass stands for them only roughly.", "With so narrow a calculated gap, ε∞ and a light band's mass can be far off, and the polarons' values with them."]}, "run_times": {"this_property": ["r²SCAN+rVV10 finite-difference Γ-point phonons with their ground state (8 atoms, 200 k-points): 69 s on 16 vCPUs (Intel Xeon).", "r²SCAN DFPT permittivity and Born charges with their ground state (8 atoms, 200 k-points, further k-points of its own for the field's response): 32 s on 16 vCPUs (AMD EPYC).", "r²SCAN+rVV10 single point with band energies (8 atoms, 147 k-points, bands at 49 k-points): 11 s on 4 vCPUs (AMD EPYC).", "Together these used 28 vCPU-minutes."]}}